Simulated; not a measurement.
{"formula": "PdSe2", "space_group": "Pbca", "property": "the band gap in LAK, TASK, mTASK or HLE17, semilocal stand-ins for a hybrid", "method": {"name": "a meta-GGA made for gaps, starting from the crystal as relaxed in r²SCAN+rVV10", "program": "VASP 6.6.1", "settings": {"functional": "mTASK"}, "run_in": "mTASK", "in_general": "Each meta-GGA is self-consistent on the ground state's structure and magnetic order, without spin–orbit coupling. Against measured gaps, our mean signed errors for s–p semiconductors and for insulators over 4.5 eV were: TASK +0.1 and −0.5 eV, mTASK +0.4 and +0.5, LAK −0.2 and −2.4, HLE17 −0.3 and −1.7, and r²SCAN −0.6 and −2.5. All were low for oxides with empty d shells, and TASK averaged −0.7 in oxides and fluorides. VASP gives the levels, and our own scripts find the band edges. Any check in GPAW calls Libxc through a wrapper of our own for LAK and HLE17, and makes some of its PAW files afresh."}, "values": {"band_gap_in_mTASK_in_eV": 0.24, "excess_of_the_least_direct_gap_over_the_band_gap_in_mTASK_in_eV": 0.68}, "structure": {"cell": {"a": 5.772, "b": 5.898, "c": 7.707}, "sites": [["Pd", "4a", 0, 0, 0], ["Se", "8c", 0.1116, 0.1186, 0.4063]], "relaxed_in": "r²SCAN+rVV10", "starting_structure": "a measured one from the Crystallography Open Database"}, "notes_on_the_results": {"notes": ["Band gap in mTASK, by VASP, on the structure that r²SCAN+rVV10 gave: 0.24 eV, indirect, from Γ to a point near k = (0.37, 0.44, 0.03). The least direct gap is 0.92 eV, at a point near k = (0.24, 0, 0). Here k is in the reciprocal axes of the conventional cell.", "Band gap in r²SCAN+rVV10 itself, by our DFT code in the ground state: none, or under 0.05 eV, as the valence and conduction bands touch or nearly do. The valence bands' top is at Γ, and the conduction bands' bottom at a point near k = (0.36, 0.44, 0)."]}, "run_times": {"this_calculation": ["VASP, mTASK ground state and band-edge search (12 atoms, 96 k-points): 5.5 min on 16 vCPUs (Intel Xeon)."]}}